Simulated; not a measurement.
{"formula": "Y2O3", "space_group": "P-3m1", "property": "vacancy", "of": {"defect": "Y vacancy", "charge": 0}, "method": {"name": "r²SCAN supercell, relaxed in a fixed cell", "program": "dft", "known_error": "In 25 pure metals the vacancy's energy was 0.3 eV from the measured one on average and up to 1.1 eV off, and five vacancies other than O's in compounds with a gap were 0.2 to 1.1 eV too low; no alloy or metallic compound was checked, and of magnetic compounds only two oxides, whose O vacancies were 0.3 and 0.9 eV too high."}, "notes": ["Only the neutral defect was calculated, though in a crystal with a gap a charged one may cost less.", "The remaining notes are on the crystal's structure and ground state.", "The gap in r²SCAN is typically 20 to 30% too narrow, by our tests."], "caution": "The crystal's structure or ground state is in some doubt; see the notes after the results.", "structure": {"cell": {"a": 3.656, "c": 5.847}, "sites": [["Y", "2d", "1/3", "2/3", 0.2492], ["O", "1a", 0, 0, 0], ["O", "2d", "1/3", "2/3", 0.6467]], "relaxed_in": "r²SCAN", "starting_structure": "a calculated one from the Open Quantum Materials Database"}, "values": {"formation_energy_with_its_atom_put_in_its_element_eV": null, "element_as": null, "change_of_net_moment_muB": null}, "ground_state": {"method": "r²SCAN", "program": "dft", "energy_above_hull_meV_per_atom": 55, "magnetic_order": "none"}, "notes_on_the_results": {"notes": ["Its energy isn't settled. Of the 54 atoms over 5.1 Å away, it moves 2 by more than the 0.5 Å that is allowed. The largest such move is O's 1.01 Å, so the supercell may be too small for it, or the crystal unstable. In a supercell of 90 atoms that repeats every 11.0 Å, the calculation gave 12.54 eV for the vacancy, against hcp Y (space group P6_3/mmc, ferromagnetic in r²SCAN, unlike the real metal; the moments lower that metal by about 40 meV per Y atom). The cell's net moment changed by 1.00 μB. A lone vacancy's energy in this crystal may be very different, so nothing here counts as a value. A learned potential (PET-OMat) gave DFT its first guess. Four further starting structures for DFT had a new bond between two of the vacancy's anions. One of those gave the lowest form.", "The remaining notes are on the crystal's structure and ground state.", "The crystal lies 55 meV per atom above another structure of this formula, a measured one (COD 1513300) in space group Ia-3."]}, "run_times": {"this_property": ["The learned potential PET-OMat, relaxations of a supercell with a vacancy (89 atoms, 1 defect position): 2.2 min on 16 vCPUs (AMD EPYC).", "r²SCAN relaxation in a fixed cell, 15 runs (9 k-points): from 31 s (89 atoms, 5 steps) to 4.7 min (89 atoms, spin-polarised, 13 steps) on 16 vCPUs, summing to 30 min.", "r²SCAN single point, 16 runs (89 atoms, spin-polarised): from 41 s to 98 s (both of those: 9 k-points) on 16 vCPUs (AMD EPYC), summing to 17 min.", "r²SCAN single point, 2 runs (5 atoms): 7 s (162 k-points) and 9 s (324 k-points) on 4 vCPUs (AMD EPYC).", "Together these used 13 vCPU-hours.", "Its runs, timed or not, include those on the perfect crystal, but not any shared ones behind its element's energy."]}}